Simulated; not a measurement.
{"title": "Co-reactant's ligand exchange, on β-Si₃N₄(0001) with 6.0 NH₂ and 6.0 NH per nm²: first SiHCl₃ binds at N–H and loses Cl as HCl; and in this step NH₃ replaces the grafted group's Cl with NH₂, releasing HCl, helped by one NH₃ from the gas, which leaves bound to the hydrogen halide", "sort": "co-reactant's ligand exchange", "process": "Steps of this sort occur in a co-reactant's half-cycle of atomic layer deposition. These molecules and this surface are one of many combinations that were calculated for comparison, and need not be a working process.", "equation": "N–SiHCl₂* + NH₃ + NH₃ → N–SiHCl(NH₂)* + NH₃·HCl", "notation": "A star marks what is bound to the surface. The atoms before a grafted atom count the surface's hydrogens that its ligands have taken, and it may be bonded to more. Energies from the gas include the helping molecule's own adsorption.", "surface": "β-Si₃N₄(0001) with 6.0 NH₂ and 6.0 NH per nm², carrying the product of N–H* + SiHCl₃ → N–SiHCl₂* + HCl. Its Si atom is bonded to one NH of the face's own", "molecules": ["SiHCl₃, trichlorosilane (TCS)", "NH₃, ammonia"], "series": [{"series": "on β-Si₃N₄(0001) with 6.0 NH₂ and 6.0 NH per nm²: first a precursor of Si binds at N–H and loses Cl as HCl; and in this step NH₃ replaces the grafted group's Cl with NH₂, releasing HCl, helped by one NH₃ from the gas, which leaves bound to the hydrogen halide", "what_changes": "the rest of the precursor", "here": "SiHCl₃"}, {"series": "on β-Si₃N₄(0001) with 6.0 NH₂ and 6.0 NH per nm²: first SiHCl₃ binds at N–H and loses Cl as HCl; and in this step NH₃ replaces the grafted group's Cl with NH₂, releasing HCl, with or without a helper, whose own adsorption counts in energies from the gas", "what_changes": "the helping molecule", "here": "one NH₃ from the gas, which leaves bound to the hydrogen halide"}], "method": {"slab": "The slab was cut from the bulk crystal, with five atomic planes. Its lowest layers are held at the bulk's places, and their cut bonds are capped with H. Its top was annealed with the learned potential PET-MAD-S 1.6, and r²SCAN+rVV10 then chose among several forms. The cell has r²SCAN+rVV10's own lattice constants. The crystal's own narrow channels run straight through the slab, to its held back. For this record DFT relaxed all but the 60 held atoms of the slab's 162 (Si₄₆N₆₉H₄₅Cl₂), in a periodic cell of 13.16 by 13.16 Å at 120° (1.50 nm²) that is 27.5 Å high. Any DFT that went into making the slab beforehand, as for its lattice constants, was done in our DFT code, another plane-wave PAW code.", "dft": "Plane-wave PAW DFT in VASP 6.6.1, with a cutoff of 500 eV, the Γ point alone, Gaussian smearing of 0.01 eV and a dipole correction. Each gas is one molecule in a box, at the same cutoff. The PAW datasets are VASP's Cl_h, H_GW, N_GW_new and Si, whose projectors are applied in real space on slabs. Structures were converged on r²SCAN+rVV10's own forces, to 0.03 eV/Å unless a doubt says otherwise, by our optimiser, in which a learned potential only chooses the next point. Each energy is then a single point from a fresh start, with its total moment held at a whole number. Where a closed shell on a slab had orbitals that polarise easily, or a narrow gap, a start with opposed moments was tried too, and a triplet if that won, if the gap was narrow or, in r²SCAN+rVV10, if one atom had filled and empty levels close together. A molecule with a small gap was tried at other total moments. Other methods began from r²SCAN+rVV10's moments, and on a slab kept an open shell's total. The lowest state is given, and that search can miss a lower one. The values in HSE06-D3(BJ), rev-vdW-DF2 and RPBE are such single points on r²SCAN+rVV10's structures, and not those methods' own minima or saddles. RPBE has no dispersion term, so can put a state that dispersion binds, as it does a large adsorbed molecule, far too high. Short launches in RPBE start each run, seed its spins, and print the charges of r²SCAN+rVV10's orbitals, which they then hold still. Their energies and forces, of which VASP can warn, aren't used.", "search": "Paths were searched with the potential PET-MAD (PET-MAD-S 1.6, learned from r²SCAN without spin), with D3(BJ) added. From 2 choices of reacting atoms it relaxed 224 poses with the bonds half made, tried to climb from 33 of them to saddles, and drove the bonds from 20 other starts, and found 41 paths, repeats included. A second learned potential made 184 further searches for saddles and relaxed 200 poses of the adsorbed gas. One of the lowest paths was then tried in DFT. Each saddle has a negative curvature in DFT, and was followed down on both sides. A lower path, or another reaction altogether, may exist. Any barrier between the gas and the path's start wasn't searched for in DFT.", "clusters": "A value “on a cluster” is the slab's in HSE06-D3(BJ), plus the named method's less HSE06-D3(BJ)'s on H9Cl2N3Si, which is cut from each structure around the reacting atoms, with H on its 1 cut bonds. A gas is its own cluster. Those runs are PySCF's, all-electron and scalar-relativistic (X2C), with density fitting and no counterpoise correction. The functionals are in x2c-TZVPPall with added diffuse functions, and the VV10 and rVV10 terms are evaluated on densities that were converged without them. CCSD(T) is on restricted Hartree–Fock orbitals in x2c-TZVPPall, with a frozen core, and without the empty natural orbitals that MP2 and HSE06 hardly fill. MP2 adds those orbitals and the step to x2c-QZVPPall with diffuse functions, without extrapolating. Whatever the cluster leaves out, such as most of a molecule's binding by dispersion, stays the hybrid's. In six other cases, ωB97M-V's values on a cluster lay a mean 0.07 eV (6%) from its values on the whole slab in our DFT code, mostly binding more, and 0.19 eV (25%) for one adsorption.", "zero_point_terms": "They are harmonic, from the vibrations of 14 atoms at and around the reacting bonds, with all the others held. Each is for r²SCAN+rVV10's own states, and needn't suit a method whose value is between others. DFT's are from central differences of 0.03 Å, which soften the turning of an X–H, so that a free H₂'s or HF's reads up to about 200i cm⁻¹. "}, "known_errors": ["This sort of step missed our check against measurements. Against 4 measured apparent activation energies, of silanes with silica's OH and of water with Al–CH₃, with zero-point terms added, r²SCAN+rVV10 was off by 0.27 eV on average (31% of their mean size), and too low in 2. On the same structures the error was 0.26 eV (30%) in HSE06-D3(BJ), 0.28 eV (33%) in rev-vdW-DF2, 0.48 eV (56%) in RPBE. Of 5 differences over 0.3 eV between those cases, r²SCAN+rVV10 had the right sign in 3, and was off by 0.45 eV (55%) on average. One reference was measured in supercritical CO₂, and one is our slope through two measured rates. No barrier of a metal precursor, or on a nitride, was checked. As a rough test of energies, one molecule's ligand exchanges in r²SCAN+rVV10 released this share of a whole cycle's measured heat, which includes the film's condensation: 72% for Al₂O₃. These checks, and any counts of repeated searches, are from calculations in our DFT code, another code. On our DFT code's structures for 81 cases, VASP's barriers and energies differed from that code's by a mean 0.016 eV in r²SCAN+rVV10 (1.4% of their mean size), by 0.009 eV or less in HSE06-D3(BJ) and RPBE (under 1%), and by 0.031 eV in rev-vdW-DF2 (3%). In the 38 quickest of 64 cases that were repeated whole, r²SCAN+rVV10's values differed by a median 0.013 eV (1%). But three of those searches ended with another path or site, and had values up to fourfold, or 1.5 eV, apart.", "In 97 random steps of this kind, searched with one potential, a second search with twice the tries found a path more than 0.1 eV lower, or one with no barrier, in 16, where barriers averaged 0.9 eV. Three slower ones hadn't ended, and neither search can find a mechanism that wasn't among its routes.", "In our DFT code, a finer k-mesh moved barriers and reaction energies by under 0.01 eV on average (under 1%), and by 0.17 eV at most.", "Energies are electronic ones, extrapolated to no smearing, with no zero-point, thermal or entropy terms and no spin–orbit coupling. They hold for this slab and coverage, and the slab's size wasn't varied for this case."], "reacting_bonds": {"site_and_mechanism": "at the grafted Si, with NH₃ taking the proton", "bonds_to_form": ["Si159–N163"], "bonds_to_break": ["N163–H164", "Si159–Cl161"], "pairs_that_the_search_drew_together": ["H164–N167", "H164–Cl161"]}, "outcome": "Three saddles were found on the path. The path's largest rise is from the adsorbed complex to the products apart.", "values": [{"quantity": "barrier", "definition": "The energy of saddle 1 less that of the adsorbed complex. It's the path's largest rise from a minimum to a later saddle. The path itself starts 0.23 eV above the latter, and no barrier between those two was calculated. In RPBE, another of the path's saddles or minima gives a larger value, which is the one given.", "eV": null}, {"quantity": "saddle's energy from the gas", "definition": "The energy of saddle 1 less that of the reactants apart. It's negative where the saddle lies below the gas's level. In RPBE, another of the path's saddles or minima gives a larger value, which is the one given.", "eV": {"r²SCAN+rVV10": -0.36, "CCSD(T) on a cluster": -0.27, "HSE06-D3(BJ)": -0.34, "rev-vdW-DF2": -0.31, "RPBE": 0.44, "ωB97M-V on a cluster": -0.33}, "agreement": "The slab's 3 methods with dispersion agree on the sign, and span 0.05 eV, or 14% of r²SCAN+rVV10's value. RPBE, without dispersion, has the opposite sign to r²SCAN+rVV10.", "zero_point_term_to_add_eV": {"r²SCAN+rVV10": 0.17}}, {"quantity": "reverse barrier", "definition": "The energy of saddle 1 less that of the path's end. It's the largest such rise on the way back from the path's end. In RPBE, another of the path's saddles or minima gives a larger value, which is the one given.", "eV": {"r²SCAN+rVV10": 0.43, "CCSD(T) on a cluster": 0.28, "HSE06-D3(BJ)": 0.38, "rev-vdW-DF2": 0.37, "RPBE": 0.08, "ωB97M-V on a cluster": 0.32}, "agreement": "The slab's 3 methods with dispersion span 0.06 eV, or 14% of r²SCAN+rVV10's value.", "zero_point_term_to_add_eV": {"r²SCAN+rVV10": -0.05}}, {"quantity": "largest rise", "definition": "Each method's own largest rise from one state to a later one, between the reactants and the products, among the states that it calculated. In r²SCAN+rVV10 it's from the adsorbed complex to the products apart.", "eV": null}, {"quantity": "adsorption energy", "definition": "The energy of the adsorbed complex less that of the reactants apart. It's negative where the gas binds. In that state Si159–N163 formed already, though none of the step's bonds has parted. Only places near the reacting sites were searched.", "eV": {"r²SCAN+rVV10": -0.82, "CCSD(T) on a cluster": -0.71, "HSE06-D3(BJ)": -0.8, "rev-vdW-DF2": -0.75, "RPBE": 0.07, "ωB97M-V on a cluster": -0.76}, "agreement": "The slab's 3 methods with dispersion agree on the sign, and span 0.07 eV, or 9% of r²SCAN+rVV10's value. RPBE, without dispersion, has the opposite sign to r²SCAN+rVV10.", "zero_point_term_to_add_eV": {"r²SCAN+rVV10": 0.23}}, {"quantity": "reaction energy", "definition": "The energy of the products apart less that of the reactants apart. It's negative where the step releases energy. The surface after was relaxed from this path's end, and may not be in its lowest form.", "eV": {"r²SCAN+rVV10": -0.01, "CCSD(T) on a cluster": 0.15, "HSE06-D3(BJ)": 0.04, "rev-vdW-DF2": 0.02, "RPBE": 0.16, "ωB97M-V on a cluster": 0.12}, "agreement": "The slab's 3 methods with dispersion lie on both sides of zero, and span 0.05 eV.", "zero_point_term_to_add_eV": {"r²SCAN+rVV10": 0.02}}, {"quantity": "reaction energy to the lowest product found", "definition": "The same equation's energy, to the lowest product of a separate search over sites and conformers, which a learned potential proposed and DFT relaxed. No path to that product was calculated. This case's series take this value. Its route or site, before it relaxed: at the grafted Si, with NH₃ taking the proton. In it Si159 is bonded to H160, N134, N163 and Cl162; N163 is bonded to H165, H166 and Si159.", "eV": {"r²SCAN+rVV10": -0.07, "HSE06-D3(BJ)": -0.02, "rev-vdW-DF2": -0.05, "RPBE": 0.09}, "agreement": "The slab's 3 methods with dispersion agree on the sign, and span 0.05 eV. RPBE, without dispersion, has the opposite sign to r²SCAN+rVV10."}, {"quantity": "reaction energy before anything leaves", "definition": "The energy of the path's end less that of the reactants apart.", "eV": {"r²SCAN+rVV10": -0.79, "CCSD(T) on a cluster": -0.54, "HSE06-D3(BJ)": -0.72, "rev-vdW-DF2": -0.67, "RPBE": 0.35, "ωB97M-V on a cluster": -0.65}, "agreement": "The slab's 3 methods with dispersion agree on the sign, and span 0.12 eV, or 15% of r²SCAN+rVV10's value. RPBE, without dispersion, has the opposite sign to r²SCAN+rVV10.", "zero_point_term_to_add_eV": {"r²SCAN+rVV10": 0.22}}, {"quantity": "desorption energy of what leaves", "definition": "The energy of the products apart less that of the path's end. It includes the surface's relaxation afterwards, and no barrier to it was searched for.", "eV": {"r²SCAN+rVV10": 0.78, "CCSD(T) on a cluster": 0.69, "HSE06-D3(BJ)": 0.75, "rev-vdW-DF2": 0.69, "RPBE": -0.19, "ωB97M-V on a cluster": 0.77}, "agreement": "The slab's 3 methods with dispersion agree on the sign, and span 0.09 eV, or 12% of r²SCAN+rVV10's value. RPBE, without dispersion, has the opposite sign to r²SCAN+rVV10.", "zero_point_term_to_add_eV": {"r²SCAN+rVV10": -0.21}}], "rate_constants": {"about": "log₁₀ of rates in s⁻¹ over one saddle at one site, by harmonic transition-state theory. Each takes its method's energies, and r²SCAN+rVV10's quantum vibrations of the atoms that the zero-point terms cover, with those under 50 cm⁻¹ raised to that. The spread is that of the methods with dispersion. It isn't the whole error, since tunnelling, other paths, anharmonic motion and the other atoms' entropy are left out. None is given where a barrier is too low for the theory, or from a molecule that the method binds by under 3kT. They haven't been checked against measurements, and aren't rates of growth or etching.", "tables": [{"of": "Backwards from the path's end over saddle 1. The molecule can desorb instead, so this doesn't rank gases by how readily they react. In RPBE another saddle or minimum gives a larger rise, so there the step is probably slower.", "rates": [{"celsius": 100, "log10_per_second": {"r²SCAN+rVV10": 8.8, "CCSD(T) on a cluster": 10.9, "HSE06-D3(BJ)": 9.5, "rev-vdW-DF2": 9.6, "RPBE": null, "ωB97M-V on a cluster": 10.3}, "spread_in_decades": 2.1}, {"celsius": 200, "log10_per_second": {"r²SCAN+rVV10": 10.1, "CCSD(T) on a cluster": 11.7, "HSE06-D3(BJ)": 10.7, "rev-vdW-DF2": 10.8, "RPBE": null, "ωB97M-V on a cluster": 11.3}, "spread_in_decades": 1.6}, {"celsius": 300, "log10_per_second": {"r²SCAN+rVV10": 11.0, "CCSD(T) on a cluster": null, "HSE06-D3(BJ)": 11.5, "rev-vdW-DF2": 11.6, "RPBE": null, "ωB97M-V on a cluster": 12.0}}, {"celsius": 400, "log10_per_second": {"r²SCAN+rVV10": 11.7, "CCSD(T) on a cluster": null, "HSE06-D3(BJ)": 12.0, "rev-vdW-DF2": 12.1, "RPBE": null, "ωB97M-V on a cluster": null}}]}]}, "notes": ["DFT's first path began with a bond already parted or formed, and the way there raised its top to -0.27 eV from the reactants apart in r²SCAN+rVV10. It then tried the proposed paths that start whole and whose saddles lay below that. This record gives the second path. The first's last energy is +0.07 eV.", "HSE06-D3(BJ)'s exact exchange is on VASP's coarser grid (PRECFOCK = Fast). "], "states": {"about": "All of these are r²SCAN+rVV10's, unless a key names another method. An atom's number is its place in the cell, and a bonded neighbour is any atom within about 1.3 times the sum of the covalent radii, which at a saddle can be a mere contact. Energies count from the surface before the step, with any arriving gas far away. An imaginary wavenumber is from DFT's curvature along a direction that the optimiser's model gave, so its size is roughly a lower limit. Stiff vibrations are the harmonic ones above 1300 cm⁻¹, of the atoms around the reacting bonds alone. A slab's gap and edges are those of the whole thin slab at its k-points, surface states and underside included, so they aren't the material's own. Where a molecule has no bound empty level, its LUMO is a state of its box. The dipole is the whole cell's, and is positive where its positive end is on top. Bader's charges are from VASP's smooth valence density, in basins that critic2 found, and in tests lay up to 0.23 e from those of our DFT code (about 6% of Si's, and 10% of H's). ", "in_order": [{"state": "the surface before the step", "is": "a minimum", "lengths_Å": {"Si159–Cl161": 2.07}, "stiff_vibrations_per_cm": [2256, 3191], "bonded_neighbours_Å": {"Si159": "H160 1.47, N134 1.67, Cl162 2.05, Cl161 2.07", "Cl161": "Si159 2.07"}, "bader_charges_e": {"Si159": 2.88, "Cl161": -0.77}, "gap_eV": {"r²SCAN+rVV10": 4.04, "HSE06-D3(BJ)": 4.52}, "band_edges_from_the_vacuum_eV": {"r²SCAN+rVV10": {"highest_filled": -4.84, "lowest_empty": -0.8}, "HSE06-D3(BJ)": {"highest_filled": -5.47, "lowest_empty": -0.95}}, "dipole_e_Å": 0.26}, {"state": "the first arriving gas", "is": "a molecule of NH₃", "lengths_Å": {"N163–H164": 1.01}, "stiff_vibrations_per_cm": [1663, 1665, 3449, 3570, 3574], "bonded_neighbours_Å": {"N163": "H165 1.01, H164 1.01, H166 1.01", "H164": "N163 1.01"}, "bader_charges_e": {"N163": -1.23, "H164": 0.41}, "homo_lumo_gap_eV": {"r²SCAN+rVV10": 6.21, "HSE06-D3(BJ)": 6.75}}, {"state": "the second arriving gas", "is": "a molecule of NH₃", "stiff_vibrations_per_cm": [1663, 1665, 3449, 3570, 3574], "bonded_neighbours_Å": {"N167": "H169 1.01, H168 1.01, H170 1.01"}, "bader_charges_e": {"N167": -1.23}, "homo_lumo_gap_eV": {"r²SCAN+rVV10": 6.21, "HSE06-D3(BJ)": 6.75}}, {"state": "the adsorbed complex", "is": "a minimum off the path, the lowest that was found with the gas whole, which may lie at another site", "energy_eV": -0.82, "lengths_Å": {"N163–H164": 1.03, "H164–N167": 2.0, "N163–Si159": 1.98, "H164–Si159": 2.48}, "bonded_neighbours_Å": {"Si159": "H160 1.48, N134 1.71, N163 1.98, Cl161 2.14, Cl162 2.24", "N163": "H166 1.02, H164 1.03, H165 1.04, Si159 1.98", "H164": "N163 1.03", "N167": "H168 1.01, H170 1.01, H169 1.02"}, "bader_charges_e": {"Si159": 2.89, "N163": -1.5, "H164": 0.51, "N167": -1.27, "sum over the atoms from the gas": 0.01}, "gap_eV": {"r²SCAN+rVV10": 3.91, "HSE06-D3(BJ)": 4.36}, "dipole_e_Å": 0.51}, {"state": "the path's start", "is": "a minimum", "energy_eV": -0.6, "lengths_Å": {"Si159–N163": 3.9, "N163–H164": 1.02, "Si159–Cl161": 2.06, "H164–N167": 2.19, "H164–Cl161": 4.1}}, {"state": "saddle 1", "is": "a saddle", "energy_eV": -0.36, "lengths_Å": {"Si159–N163": 2.46, "N163–H164": 1.03, "Si159–Cl161": 2.09, "H164–N167": 2.18, "H164–Cl161": 3.11}, "angles_deg": {"H164–N163–Si159": 100, "Cl161–Si159–N163": 79}, "bonded_neighbours_Å": {"Si159": "H160 1.46, N134 1.72, Cl162 2.09, Cl161 2.09", "Cl161": "Si159 2.09", "N163": "H165 1.01, H166 1.01, H164 1.03", "H164": "N163 1.03", "N167": "H170 1.02, H169 1.02, H168 1.02"}, "bader_charges_e": {"Si159": 2.86, "Cl161": -0.77, "N163": -1.3, "H164": 0.49, "N167": -1.28}, "gap_eV": {"r²SCAN+rVV10": 3.84, "HSE06-D3(BJ)": 4.29}, "dipole_e_Å": 0.52}, {"state": "intermediate 1", "is": "a minimum", "energy_eV": -0.62, "lengths_Å": {"Si159–N163": 1.89, "N163–H164": 1.08, "Si159–Cl161": 2.38, "H164–N167": 1.73, "H164–Cl161": 3.73}}, {"state": "saddle 2", "is": "a saddle", "energy_eV": -0.6, "lengths_Å": {"Si159–N163": 1.86, "N163–H164": 1.08, "Si159–Cl161": 2.66, "H164–N167": 1.71, "H164–Cl161": 3.79}, "angles_deg": {"H164–N163–Si159": 110, "Cl161–Si159–N163": 77}, "bonded_neighbours_Å": {"Si159": "H160 1.49, N134 1.68, N163 1.86, Cl162 2.08, Cl161 2.66", "Cl161": "Si159 2.66", "N163": "H166 1.02, H165 1.03, H164 1.08, Si159 1.86", "H164": "N163 1.08", "N167": "H170 1.02, H169 1.02, H168 1.03"}, "bader_charges_e": {"Si159": 2.9, "Cl161": -0.78, "N163": -1.56, "H164": 0.55, "N167": -1.3}, "gap_eV": {"r²SCAN+rVV10": 3.78, "HSE06-D3(BJ)": 4.24}, "dipole_e_Å": 0.52}, {"state": "intermediate 2", "is": "a minimum", "energy_eV": -0.77, "lengths_Å": {"Si159–N163": 1.81, "N163–H164": 1.06, "Si159–Cl161": 3.6, "H164–N167": 1.86, "H164–Cl161": 3.68}}, {"state": "saddle 3", "is": "a saddle", "energy_eV": -0.64, "lengths_Å": {"Si159–N163": 1.78, "N163–H164": 1.31, "Si159–Cl161": 3.42, "H164–N167": 1.32, "H164–Cl161": 4.08}, "angles_deg": {"H164–N163–Si159": 105, "Cl161–Si159–N163": 63}, "imaginary_wavenumber_per_cm": 883, "bonded_neighbours_Å": {"Si159": "H160 1.47, N134 1.68, N163 1.78, Cl162 2.05", "Cl161": "none", "N163": "H166 1.02, H165 1.05, H164 1.31, Si159 1.78", "H164": "N163 1.31, N167 1.32", "N167": "H170 1.02, H169 1.03, H168 1.04, H164 1.32"}, "bader_charges_e": {"Si159": 2.93, "Cl161": -0.82, "N163": -1.63, "H164": 0.53, "N167": -1.3}, "gap_eV": {"r²SCAN+rVV10": 3.89, "HSE06-D3(BJ)": 4.34}, "dipole_e_Å": 0.31}, {"state": "the path's end", "is": "a minimum", "energy_eV": -0.79, "lengths_Å": {"Si159–N163": 1.74, "N163–H164": 1.88, "Si159–Cl161": 3.42, "H164–N167": 1.06, "H164–Cl161": 4.68}, "bonded_neighbours_Å": {"Si159": "H160 1.48, N134 1.70, N163 1.74, Cl162 2.07", "Cl161": "none", "N163": "H166 1.02, H165 1.03, Si159 1.74", "H164": "N167 1.06", "N167": "H170 1.02, H164 1.06, H169 1.06, H168 1.07"}, "bader_charges_e": {"Si159": 2.93, "Cl161": -0.82, "N163": -1.68, "H164": 0.55, "N167": -1.36}, "gap_eV": {"r²SCAN+rVV10": 3.92, "HSE06-D3(BJ)": 4.37}, "dipole_e_Å": 0.15}, {"state": "the surface after the step", "is": "a minimum", "lengths_Å": {"Si159–N163": 1.71}, "stiff_vibrations_per_cm": [1564, 2209, 3257, 3543, 3641], "bonded_neighbours_Å": {"Si159": "H160 1.48, N134 1.68, N163 1.71, Cl162 2.09", "N163": "H166 1.01, H165 1.01, Si159 1.71"}, "bader_charges_e": {"Si159": 2.94, "N163": -1.68}, "gap_eV": {"r²SCAN+rVV10": 3.85, "HSE06-D3(BJ)": 4.28}, "band_edges_from_the_vacuum_eV": {"r²SCAN+rVV10": {"highest_filled": -4.48, "lowest_empty": -0.63}, "HSE06-D3(BJ)": {"highest_filled": -5.1, "lowest_empty": -0.82}}, "dipole_e_Å": 0.56}, {"state": "the leaving gas", "is": "a molecule of NH₄Cl", "lengths_Å": {"H164–N167": 1.57, "H164–Cl161": 1.38}, "stiff_vibrations_per_cm": [1651, 1655, 1711, 3455, 3583, 3584], "bonded_neighbours_Å": {"Cl161": "H164 1.38", "H164": "Cl161 1.38", "N167": "H170 1.01, H169 1.01, H168 1.01"}, "bader_charges_e": {"Cl161": -0.56, "H164": 0.43, "N167": -1.22}, "homo_lumo_gap_eV": {"r²SCAN+rVV10": 6.24, "HSE06-D3(BJ)": 6.58}}]}, "structures": {"about": "Positions in Å of the reacting groups and the atoms that hold them, with the vacuum along +z. The slab is periodic in its plane, so two bonded atoms may be printed a cell apart. The minima and saddles are r²SCAN+rVV10's.", "the path's start": "N134 1.97 8.90 14.40; Si159 2.03 9.39 16.00; H160 1.58 10.77 16.20; Cl161 0.89 8.14 17.17; Cl162 3.94 9.30 16.78; N163 0.64 12.65 17.63; H164 -0.19 12.08 17.50; H165 1.29 12.10 18.19; H166 0.37 13.43 18.22; N167 -1.91 11.37 16.34; H168 -1.35 11.72 15.57; H169 -2.23 10.45 16.03; H170 -2.74 11.95 16.35", "saddle 1": "N134 2.01 8.93 14.43; Si159 1.70 9.47 16.03; H160 1.03 10.74 15.78; Cl161 0.70 7.80 16.80; Cl162 3.58 9.68 16.91; N163 0.87 10.39 18.15; H164 -0.10 10.62 17.87; H165 0.85 9.77 18.95; H166 1.34 11.24 18.42; N167 -1.72 11.17 16.54; H168 -1.26 11.74 15.84; H169 -2.12 10.40 16.01; H170 -2.52 11.71 16.87", "saddle 2": "N134 1.94 8.93 14.45; Si159 2.24 9.43 16.03; H160 2.07 10.91 15.96; Cl161 2.28 6.83 16.56; Cl162 4.11 9.46 16.93; N163 0.87 9.24 17.27; H164 0.01 9.83 16.97; H165 0.65 8.24 17.35; H166 1.18 9.56 18.18; N167 -1.27 10.82 16.39; H168 -0.87 11.50 15.74; H169 -1.93 10.28 15.84; H170 -1.81 11.35 17.07", "saddle 3": "N134 1.98 9.02 14.49; Si159 2.27 9.72 15.99; H160 2.13 11.19 15.97; Cl161 2.04 6.36 16.62; Cl162 4.12 9.39 16.82; N163 1.00 9.20 17.12; H164 -0.07 9.85 16.75; H165 0.98 8.15 17.06; H166 1.21 9.42 18.09; N167 -1.04 10.62 16.29; H168 -0.66 11.37 15.69; H169 -1.68 10.07 15.69; H170 -1.59 11.06 17.03", "the path's end": "N134 1.96 9.05 14.51; Si159 2.20 9.76 16.03; H160 2.07 11.23 15.96; Cl161 2.15 6.38 16.49; Cl162 4.13 9.52 16.76; N163 0.98 9.26 17.15; H164 -0.49 10.25 16.49; H165 0.96 8.23 17.16; H166 1.16 9.56 18.11; N167 -1.22 10.80 15.97; H168 -0.74 11.55 15.38; H169 -1.74 10.12 15.35; H170 -1.87 11.25 16.62"}, "run_times": ["search for the lowest product with the learned potential PET-MAD and D3(BJ), 2 runs (164 to 170 atoms): 613 to 729 s each on 16 vCPUs (AMD EPYC).", "first guesses at the step's saddles with the learned potential PET-MAD and D3(BJ), 2 runs (164 to 170 atoms): 591 to 1,005 s each on 16 vCPUs (AMD EPYC).", "relaxations with a learned potential, and not DFT, 3 runs (162 to 170 atoms): 35 to 94 s each on one shared H100.", "checks of the proposed structures with the learned potential PET-MAD and D3(BJ), 3 runs (164 to 170 atoms): 49 to 482 s each on 8 vCPUs (AMD EPYC, Intel Xeon).", "search for the step's paths with the learned potential PET-MAD and D3(BJ) (170 atoms): 12,216 s on 16 vCPUs (AMD EPYC).", "searches for saddles and their ends with a learned potential, and not DFT, 3 runs (170 atoms): 24 to 318 s each on one shared H100.", "single points of a molecule or a capped cluster in HSE06-D3(BJ), ωB97M-V, r²SCAN+rVV10, in a triple-zeta basis, in PySCF, 9 runs (4 to 15 atoms): 7 to 88 s each on 8 vCPUs (AMD EPYC, Intel Xeon).", "CCSD(T) of a molecule or a capped cluster in a triple-zeta basis, with MP2 in a quadruple-zeta one, in PySCF, 9 runs (4 to 15 atoms): 7 to 211 s each on 8 vCPUs (AMD EPYC, Intel Xeon)."]}